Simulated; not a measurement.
{"formula": "CrAu8Ga2", "space_group": "C2/m", "property": "electric field gradients and quadrupole couplings", "method": {"name": "r²SCAN", "program": "dft", "known_error": "These runs use the DFT code's usual PAW data, as the ground state did."}, "notes": ["The gradients are for atoms at rest. Vzz is the tensor's principal value of largest size. A coupling is the size of eQVzz/h, for the isotope's tabulated quadrupole moment Q (Stone, IAEA, INDC(NDS)-0833, 2021). A site's number counts its element's sites in the structure's order.", "Spin–orbit coupling is left out, which can move the gradients at and beside Au. In our tests it moved some heavy elements' by next to nothing, and Bi's in Bi₂Se₃ by over half.", "The gradients are those of the magnetic state, whose order, uneven filling of the orbitals or slight distortion can give a site a gradient or an asymmetry that the structure's symmetry forbids. Where it makes a site's atoms differ, the largest is given. An NQR line leaves out the hyperfine field of that order, which would split it.", "The remaining notes are on the crystal's structure and ground state.", "r²SCAN puts the magnetic metals Cr, Fe and Co too low in energy beside many of their compounds, so one that has been made can seem unstable, most of all where that element is among its competing phases.", "r²SCAN can give a metal moments that are too large, or that the real one lacks, and can choose the wrong order."], "caution": "Some of these results are doubtful; see the notes after them.", "structure": {"cell": {"a": 14.99, "b": 3.917, "c": 6.92, "beta": 110.04}, "sites": [["Cr", "2a", 0, 0, 0], ["Au", "4i", 0.1215, 0, 0.4439], ["Au", "4i", 0.1668, 0, 0.8817], ["Au", "4i", 0.3564, 0, 0.8377], ["Au", "4i", 0.4768, 0, 0.2828], ["Ga", "4i", 0.2798, 0, 0.3192]], "relaxed_in": "r²SCAN", "starting_structure": "a calculated one from the Alexandria database"}, "values": {"sites": {"Cr": {"Vzz_1e21_V_per_m2": 0.45, "asymmetry": 0.42, "isotope": "53Cr", "quadrupole_coupling_size_MHz": 1.63, "highest_NQR_line_MHz": 0.838}, "Au1": {"Vzz_1e21_V_per_m2": -9.42, "asymmetry": 0.93, "Vzz_axis": "towards a neighbouring Au", "isotope": "197Au", "quadrupole_coupling_size_MHz": 125, "highest_NQR_line_MHz": 70.8}, "Au2": {"Vzz_1e21_V_per_m2": -5.06, "asymmetry": 0.32, "Vzz_axis": "at 47° to its shortest bond (to Ga)", "isotope": "197Au", "quadrupole_coupling_size_MHz": 66.9, "highest_NQR_line_MHz": 34.0}, "Au3": {"Vzz_1e21_V_per_m2": -8.94, "asymmetry": 0.89, "Vzz_axis": "at 79° to its shortest bond (to Ga)", "isotope": "197Au", "quadrupole_coupling_size_MHz": 118, "highest_NQR_line_MHz": 66.4}, "Au4": {"Vzz_1e21_V_per_m2": -5.8, "asymmetry": 0.0, "Vzz_axis": "at 45° to its shortest bond (to Au)", "isotope": "197Au", "quadrupole_coupling_size_MHz": 76.7, "highest_NQR_line_MHz": 38.4}, "Ga": {"Vzz_1e21_V_per_m2": -4.36, "asymmetry": 0.84, "isotope": "69Ga", "quadrupole_coupling_size_MHz": 18.0, "highest_NQR_line_MHz": 10.0}}}, "ground_state": {"method": "r²SCAN", "program": "dft", "energy_above_hull_meV_per_atom": 48, "magnetic_order": "ferromagnetic", "kind_of_order_is_decided_in_this_method": false}, "notes_on_the_results": {"notes": ["By Löwdin's projections in the DFT code, Au1's d orbitals hold 9.66 electrons, and dxy + dx²−y² − (dxz + dyz)/2 − dz² is 0.00, with z along the axis of Vzz; Au3's d orbitals hold 9.70 electrons, and dxy + dx²−y² − (dxz + dyz)/2 − dz² is −0.02, with z along the axis of Vzz; Au4's d orbitals hold 9.75 electrons, and dxy + dx²−y² − (dxz + dyz)/2 − dz² is +0.02, with z along the axis of Vzz. These counts move charge from anions to cations, so they compare only between sites with like neighbours, and to about 0.03 electron. A positive imbalance makes Vzz more positive, but uneven p orbitals, which aren't counted, often outweigh it.", "The gradient at Au1, Au2, Au3 and Au4 is less sure than the known error says. Those of linear gold(I) were 11 to 38% too small, and those of square-planar gold(III) up to 1.9 mm/s off, most of all where the measured one is near zero.", "At Cr and Ga, a coarser mesh of k-points may change the gradient by up to a quarter, or by 0.04 × 10²¹ V/m² where it is small.", "Where the asymmetry is near 1, Vzz's sign and axis say little.", "The remaining notes are on the crystal's structure and ground state.", "The crystal's relaxation moved far from the starting structure.", "Started from a learned potential's guess instead, DFT relaxes the crystal into another form, with space group Immm and 17.42 Å³ per atom, which is 4 meV per atom lower."]}, "run_times": {"this_property": ["r²SCAN single point with electric field gradients (11 atoms, 1,024 k-points, spin-polarised): 1.7 min on 16 vCPUs (Intel Xeon).", "r²SCAN single point with electric field gradients on a coarser k-mesh as a check (11 atoms, 525 k-points, spin-polarised): 47 s on 16 vCPUs (Intel Xeon).", "r²SCAN single point (11 atoms, 600 k-points, spin-polarised): 79 s on 16 vCPUs (AMD EPYC).", "Together these used 61 vCPU-minutes."]}}